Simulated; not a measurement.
{"formula": "CuSO4", "space_group": "P-1", "property": "magnetic ground state among collinear orders", "method": {"name": "r²SCAN", "program": "dft", "known_error": "On insulators without a U in our tests, it told rightly whether a magnet has a net moment or is an antiferromagnet in 124 of 135, missed measured ordered moments by 0.4 μB on average, and gave an order to 9 of 22 that really have none. Its competing phases and elements may have used any of our builds. Put on one zero, their energies agreed within 0.13 meV per atom in nine of ten, but about one magnetic run in fifty ended in another state."}, "notes": ["The moments are spins alone, and a site's is that within a sphere whose radius is about 0.4 of its atom's shortest bond.", "A label such as Cu1 counts that element's sites, in the structure's order."], "caution": "Some of these results are doubtful; see the notes after them.", "structure": {"cell": {"a": 4.64, "b": 4.805, "c": 7.391, "alpha": 69.92, "beta": 84.8, "gamma": 75.14}, "sites": [["Cu", "1a", 0, 0, 0], ["Cu", "1h", 0.5, 0.5, 0.5], ["S", "2i", 0.0871, 0.341, 0.2671], ["O", "2i", 0.1627, 0.0533, 0.219], ["O", "2i", 0.1912, 0.5784, 0.1068], ["O", "2i", 0.2386, 0.5613, 0.7093], ["O", "2i", 0.2439, 0.2749, 0.4477]], "relaxed_in": "r²SCAN", "starting_structure": "a calculated one from the Alexandria database"}, "values": {"magnetic_order": "antiferromagnetic", "kind_of_order_is_decided_in_this_method": true, "net_moment_μB_per_formula_unit": 0.0, "site_moments_μB": {"Cu1": [0.69, -0.69], "Cu2": [0.71, -0.71], "O1": [0.06, -0.06], "O2": [0.05, -0.05], "O3": [0.04, -0.04], "O4": [0.03, -0.03]}, "list_of_orders": [{"order": "the ground state's order (spins opposed in all of the Cu1–Cu2 pairs at 4.17 Å, none at 4.47 Å, all of the Cu1–Cu1 pairs at 4.64 Å and none at 4.81 Å)", "energy_meV_per_magnetic_atom": -9.5}, {"order": "spins opposed in none of the Cu1–Cu2 pairs at 4.17 Å, all at 4.47 Å, all of the Cu1–Cu1 pairs at 4.64 Å and all at 4.81 Å", "energy_meV_per_magnetic_atom": -8.4}, {"order": "spins opposed in none of the Cu1–Cu2 pairs at 4.17 Å, none at 4.47 Å, none of the Cu1–Cu1 pairs at 4.64 Å and all at 4.81 Å", "energy_meV_per_magnetic_atom": -8.3}, {"order": "parallel spins", "energy_meV_per_magnetic_atom": 0}]}, "ground_state": {"method": "r²SCAN", "program": "dft", "energy_above_hull_meV_per_atom": 18}, "notes_on_the_results": {"notes": ["By their coarse meshes of k-points, the list's energies can be several meV off.", "The crystal lies 18 meV per atom above another structure of this formula, a measured one (COD 9009830) in space group Pnma.", "Spins are opposed in all of the Cu1–Cu2 pairs at 4.17 Å and in none at 4.47 Å. The spins form alternating (101) layers, 3.8 Å apart.", "This is the lowest state found from 13 collinear starts. The list's distances and energies, per Cu, are from rougher runs with fewer k-points, on the structure relaxed from parallel spins. With the full k-points, and relaxed only where that promised a gain, this state lies 9.5 meV per Cu below parallel spins. Relaxing this order promised next to no gain, so its structure is the one to which the parallel start relaxed. The list leaves out further states, from −8.2 up.", "Without a U, the gap in r²SCAN of a compound with moments on an open d shell can be several times too narrow."]}}